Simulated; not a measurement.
{"material": "amorphous Ti₀.₆Sc₀.₄O₁.₈ on InAs", "family": "amorphous insulators on silicon, germanium and other cubic channels", "design": {"channel": "InAs", "host": "Ti", "guest": "Sc", "share": 0.4, "nitrogen": 0}, "what": "one periodic stack of amorphous Ti₀.₆Sc₀.₄O₁.₈ and InAs(001), with two interfaces", "formula": "In48Sc22Ti33As40O111", "method": "A stack is periodic, with two abrupt interfaces on InAs(001), and has no native oxide, interlayer, hydrogen or fixed charge. Both of the channel's faces end in In. The insulator has just enough extra anions to take the electrons of the faces' cut bonds. The insulator was melted and quenched between the faces by the learned potential PET-MAD, with every mass set to 25 u, under restraints that keep the channel whole, its back bonds free of anions, the anions apart and the film unpolarised. Then r²SCAN relaxed it for up to about eight steps at one k-point, with the channel's inner planes held, and lined up the two sides by the potentials at their atoms. The insulator's edges are medians over 6 cells of the glass alone, which PET-MAD quenched and r²SCAN relaxed. They are from PBE0 with 1/ε∞ of exact exchange, in one snapshot of PET-MAD's zero-point and 300 K vibrations. The channel's edges are HSE06's at r²SCAN's lattice, with the valence edge raised as spin–orbit coupling raises r²SCAN's. The code is our DFT code, but for the channel's lattice and spin–orbit shift and the glass's ε∞, which are VASP's.", "check_against_measurements": {"summary": "This method failed its check, against internal photoemission from one group on 12 channels and photoemission from seven groups on silicon. Between channels, a change in the insulator's conduction edge over the channel's valence edge was 0.68 eV off (root mean square), where 0.5 was allowed and predicting no change gives 0.70. A change of insulator was 0.69 eV off for electrons, against 0.64, and 0.87 for holes, against 0.92. Without silica, both were about twice as far off as predicting no change. Against internal photoemission, the conduction edges of insulators other than silica lay 0.5 eV too low on silicon, on average, and 0.5 eV too high on germanium. Barriers for holes were 0.7 eV too high on average, and Al₂O₃'s and HfO₂'s on silicon 0.9 to 2.3 eV too high. Nine of the alloy channels weren't compared, SiGe among them. The channel's gap, which the barrier for electrons subtracts, is unchecked, as are the density, the permittivity and the bonds.", "properties": {}}, "caveats": ["The potential feels no long-range field, and it sets where the ions near the interface end up, and so the interface's dipole. Melting eight pairs again in r²SCAN moved their mean barriers by up to 0.7 eV, and the standard errors leave that out.", "A stack has a gap if r²SCAN gives it over 0.3 eV at its one k-point. The others are averaged in, and the mean is unsound if they are the majority.", "By our own rule, a cell is partly crystallised if its cations' strongest Bragg peak is over half a perfect crystal's. Glassy ones have 0.15 to 0.4 of it, and some lie between.", "The hybrid's gaps of these glasses can miss those of real films by about 2 eV either way. Silica's is 9.9 eV against a measured 8.9 (Afanas'ev and Stesmans, 2000)."], "this_stack": {"electron_barrier_ev": 2.726, "hole_barrier_ev": 1.985, "r2scan_gap_at_one_k_point_ev": 1.272}, "mean_of_all_stacks": {"electron_barrier_ev": 2.243, "hole_barrier_ev": 2.469, "percent_with_a_gap": 100.0}, "partly_crystallised": false, "strongest_bragg_peak_of_the_cations": 0.203, "mean_atom_of_the_channel_faces": {"bonds_to_insulator_anions": 2.312, "bonds_to_insulator_cations": 0.375, "bonds_along_the_face": 0.0, "share_with_under_four_bonds": 0.062}, "largest_force_left_ev_angstrom": 0.166, "quench_ps": 14.7, "structure_from_learned_potential": {"lattice_angstrom": [[12.219, 0.0, 0.0], [0.0, 12.219, 0.0], [0.0, 0.0, 32.373]], "sites_fractional": [["In", 0.9953, 0.009, 0.4769], ["In", 0.2511, 0.249, 0.4773], ["In", 0.0249, 0.5127, 0.4731], ["In", 0.236, 0.7402, 0.4751], ["In", 0.5515, 0.0227, 0.4653], ["In", 0.7376, 0.2364, 0.4753], ["In", 0.4932, 0.5003, 0.4796], ["In", 0.7455, 0.7194, 0.4613], ["As", 0.1327, 0.3719, 0.4265], ["As", 0.3824, 0.1231, 0.4311], ["As", 0.1215, 0.8789, 0.429], ["As", 0.3733, 0.623, 0.4284], ["As", 0.6183, 0.3724, 0.4302], ["As", 0.8721, 0.1252, 0.4254], ["As", 0.6321, 0.8666, 0.4216], ["As", 0.8925, 0.6154, 0.4206], ["In", 0.0004, 0.2511, 0.3788], ["In", 0.2524, 0.9991, 0.3801], ["In", 0.0058, 0.7546, 0.3767], ["In", 0.251, 0.5005, 0.3783], ["In", 0.5005, 0.2505, 0.3788], ["In", 0.7538, 0.0027, 0.3759], ["In", 0.4933, 0.745, 0.3775], ["In", 0.7475, 0.4927, 0.379], ["As", 0.125, 0.125, 0.3303], ["As", 0.375, 0.375, 0.3303], ["As", 0.125, 0.625, 0.3303], ["As", 0.375, 0.875, 0.3303], ["As", 0.625, 0.125, 0.3303], ["As", 0.875, 0.375, 0.3303], ["As", 0.625, 0.625, 0.3303], ["As", 0.875, 0.875, 0.3303], ["In", 0.0, 0.0, 0.2831], ["In", 0.25, 0.25, 0.2831], ["In", 0.0, 0.5, 0.2831], ["In", 0.25, 0.75, 0.2831], ["In", 0.5, 0.0, 0.2831], ["In", 0.75, 0.25, 0.2831], ["In", 0.5, 0.5, 0.2831], ["In", 0.75, 0.75, 0.2831], ["As", 0.125, 0.375, 0.2359], ["As", 0.375, 0.125, 0.2359], ["As", 0.125, 0.875, 0.2359], ["As", 0.375, 0.625, 0.2359], ["As", 0.625, 0.375, 0.2359], ["As", 0.875, 0.125, 0.2359], ["As", 0.625, 0.875, 0.2359], ["As", 0.875, 0.625, 0.2359], ["In", 0.0, 0.25, 0.1887], ["In", 0.25, 0.0, 0.1887], ["In", 0.0, 0.75, 0.1887], ["In", 0.25, 0.5, 0.1887], ["In", 0.5, 0.25, 0.1887], ["In", 0.75, 0.0, 0.1887], ["In", 0.5, 0.75, 0.1887], ["In", 0.75, 0.5, 0.1887], ["As", 0.125, 0.125, 0.1415], ["As", 0.375, 0.375, 0.1415], ["As", 0.125, 0.625, 0.1415], ["As", 0.375, 0.875, 0.1415], ["As", 0.625, 0.125, 0.1415], ["As", 0.875, 0.375, 0.1415], ["As", 0.625, 0.625, 0.1415], ["As", 0.875, 0.875, 0.1415], ["In", 0.9961, 0.0035, 0.094], ["In", 0.2459, 0.2539, 0.0923], ["In", 0.9933, 0.5096, 0.0952], ["In", 0.2496, 0.7465, 0.0941], ["In", 0.498, 0.0037, 0.0925], ["In", 0.7422, 0.2566, 0.0961], ["In", 0.4875, 0.5082, 0.0942], ["In", 0.7443, 0.7591, 0.0944], ["As", 0.1156, 0.3868, 0.0483], ["As", 0.37, 0.1243, 0.0426], ["As", 0.1182, 0.8696, 0.0477], ["As", 0.3565, 0.6175, 0.0416], ["As", 0.613, 0.3801, 0.0501], ["As", 0.8627, 0.1287, 0.05], ["As", 0.634, 0.8896, 0.0426], ["As", 0.8731, 0.6432, 0.0477], ["In", 0.9645, 0.2779, 0.0073], ["In", 0.2642, 0.9675, 0.0011], ["In", 0.9901, 0.7653, 0.9935], ["In", 0.1911, 0.5207, 0.9884], ["In", 0.5121, 0.2449, 0.9992], ["In", 0.7486, 0.0305, 0.9906], ["In", 0.495, 0.7564, 0.0081], ["In", 0.7547, 0.4979, 0.0103], ["O", 0.2089, 0.2597, 0.5409], ["Ti", 0.5571, 0.4151, 0.876], ["O", 0.2529, 0.5055, 0.757], ["O", 0.5375, 0.1488, 0.7689], ["Sc", 0.3431, 0.9421, 0.8341], ["O", 0.1734, 0.0319, 0.7028], ["Sc", 0.0299, 0.3413, 0.6306], ["O", 0.6509, 0.4173, 0.7286], ["O", 0.7597, 0.0201, 0.7655], ["O", 0.7256, 0.9862, 0.6826], ["O", 0.2984, 0.5221, 0.576], ["O", 0.6137, 0.7538, 0.829], ["Ti", 0.2787, 0.2157, 0.8368], ["Ti", 0.354, 0.516, 0.7149], ["O", 0.6411, 0.344, 0.9153], ["O", 0.443, 0.4117, 0.7486], ["O", 0.2497, 0.5613, 0.8374], ["O", 0.9941, 0.2766, 0.5729], ["Ti", 0.2574, 0.6284, 0.8871], ["Ti", 0.7718, 0.5288, 0.7185], ["O", 0.1063, 0.7706, 0.6714], ["Ti", 0.1501, 0.049, 0.7648], ["Sc", 0.8617, 0.5349, 0.8235], ["Sc", 0.3063, 0.2693, 0.651], ["Ti", 0.0765, 0.8956, 0.566], ["Sc", 0.7825, 0.0835, 0.5533], ["Ti", 0.9882, 0.6121, 0.9129], ["Sc", 0.5942, 0.4718, 0.7821], ["O", 0.7044, 0.8241, 0.9051], ["O", 0.3495, 0.69, 0.5331], ["O", 0.6012, 0.5529, 0.8729], ["Ti", 0.0199, 0.0372, 0.9458], ["Ti", 0.6789, 0.1877, 0.9146], ["Ti", 0.8648, 0.3747, 0.557], ["O", 0.1159, 0.1306, 0.4904], ["O", 0.8077, 0.3972, 0.8544], ["Ti", 0.3158, 0.3692, 0.9222], ["Ti", 0.8277, 0.1054, 0.662], ["O", 0.5236, 0.7178, 0.9447], ["O", 0.2939, 0.9772, 0.7718], ["Sc", 0.6728, 0.6632, 0.9102], ["O", 0.9401, 0.2192, 0.6648], ["O", 0.5806, 0.3557, 0.8256], ["O", 0.544, 0.2412, 0.6973], ["O", 0.5713, 0.9101, 0.7455], ["O", 0.1488, 0.9623, 0.9521], ["O", 0.9989, 0.9839, 0.8953], ["O", 0.7744, 0.9213, 0.5705], ["Ti", 0.411, 0.9009, 0.7419], ["O", 0.9147, 0.6872, 0.8089], ["Sc", 0.0538, 0.2828, 0.8013], ["O", 0.2366, 0.2622, 0.8911], ["Sc", 0.5645, 0.4117, 0.5889], ["O", 0.3385, 0.4352, 0.6669], ["Sc", 0.0779, 0.623, 0.6975], ["O", 0.3886, 0.2715, 0.8026], ["O", 0.0605, 0.6183, 0.9681], ["O", 0.325, 0.2325, 0.7136], ["O", 0.2514, 0.758, 0.924], ["O", 0.8479, 0.5987, 0.888], ["O", 0.0303, 0.1875, 0.9553], ["O", 0.3346, 0.823, 0.7034], ["O", 0.4151, 0.3231, 0.9568], ["O", 0.7098, 0.1834, 0.8542], ["O", 0.1092, 0.0428, 0.5747], ["O", 0.6593, 0.3692, 0.6357], ["Ti", 0.4566, 0.6473, 0.5744], ["O", 0.99, 0.4591, 0.9143], ["O", 0.4046, 0.6972, 0.6296], ["Ti", 0.8454, 0.2544, 0.8556], ["Sc", 0.8459, 0.9031, 0.9012], ["O", 0.9214, 0.4443, 0.5149], ["Ti", 0.2661, 0.761, 0.6556], ["O", 0.3863, 0.8683, 0.9769], ["O", 0.4693, 0.6111, 0.7084], ["O", 0.0892, 0.4884, 0.6579], ["O", 0.2865, 0.533, 0.9283], ["O", 0.9052, 0.6131, 0.7169], ["Ti", 0.3031, 0.0057, 0.67], ["O", 0.6921, 0.6029, 0.68], ["O", 0.8263, 0.9379, 0.8373], ["O", 0.4181, 0.3232, 0.5923], ["O", 0.3246, 0.1124, 0.6364], ["O", 0.7464, 0.1873, 0.7005], ["Ti", 0.2159, 0.6538, 0.5549], ["O", 0.2479, 0.6108, 0.6851], ["O", 0.904, 0.4386, 0.6079], ["O", 0.5956, 0.7921, 0.6693], ["Ti", 0.0598, 0.1442, 0.6889], ["O", 0.1981, 0.3534, 0.8146], ["Sc", 0.7685, 0.5178, 0.6271], ["O", 0.362, 0.3811, 0.5047], ["O", 0.3977, 0.6927, 0.8752], ["O", 0.7846, 0.673, 0.5958], ["O", 0.6397, 0.6034, 0.4844], ["O", 0.0265, 0.9878, 0.7818], ["O", 0.7662, 0.7871, 0.7477], ["O", 0.1446, 0.2366, 0.6617], ["Ti", 0.2256, 0.512, 0.634], ["O", 0.8014, 0.7318, 0.5212], ["O", 0.9571, 0.7753, 0.9285], ["O", 0.7796, 0.1278, 0.6126], ["O", 0.4294, 0.0149, 0.7036], ["O", 0.4041, 0.407, 0.8744], ["O", 0.3751, 0.1018, 0.8459], ["O", 0.1848, 0.3729, 0.9543], ["O", 0.4133, 0.8155, 0.7965], ["O", 0.1405, 0.6065, 0.5074], ["Ti", 0.9162, 0.7254, 0.7562], ["Ti", 0.8801, 0.0301, 0.7971], ["Ti", 0.7205, 0.8397, 0.6947], ["O", 0.9629, 0.0158, 0.6698], ["O", 0.5518, 0.1245, 0.8977], ["Ti", 0.0717, 0.1633, 0.5452], ["O", 0.2075, 0.8929, 0.8555], ["O", 0.0791, 0.6599, 0.7561], ["O", 0.7392, 0.0303, 0.9228], ["O", 0.9926, 0.4488, 0.7995], ["Sc", 0.6771, 0.8851, 0.7949], ["O", 0.1813, 0.8024, 0.544], ["O", 0.6495, 0.1691, 0.9747], ["Ti", 0.6745, 0.3172, 0.6877], ["O", 0.723, 0.5552, 0.952], ["O", 0.8569, 0.3863, 0.9805], ["Ti", 0.4794, 0.703, 0.8254], ["O", 0.972, 0.8441, 0.7269], ["O", 0.5617, 0.7315, 0.5607], ["O", 0.5864, 0.9911, 0.8311], ["O", 0.8349, 0.2491, 0.9125], ["O", 0.2605, 0.8936, 0.6322], ["Sc", 0.62, 0.0721, 0.7239], ["O", 0.5141, 0.5206, 0.5438], ["O", 0.2022, 0.3705, 0.6094], ["O", 0.469, 0.5694, 0.8007], ["O", 0.5604, 0.5622, 0.6164], ["O", 0.1693, 0.1404, 0.8111], ["O", 0.7244, 0.4649, 0.5669], ["Ti", 0.4418, 0.2559, 0.7423], ["O", 0.0993, 0.6632, 0.8803], ["Sc", 0.3449, 0.4385, 0.8061], ["O", 0.9838, 0.8345, 0.6038], ["Sc", 0.5423, 0.1551, 0.831], ["Sc", 0.1247, 0.5463, 0.7951], ["O", 0.0673, 0.1806, 0.7436], ["O", 0.4418, 0.9041, 0.8909], ["O", 0.1871, 0.6583, 0.6112], ["Sc", 0.1203, 0.8464, 0.8997], ["O", 0.7742, 0.261, 0.5372], ["O", 0.6634, 0.092, 0.5033], ["Ti", 0.8465, 0.7986, 0.5706], ["Ti", 0.5412, 0.6571, 0.6627], ["Sc", 0.0736, 0.3091, 0.9133], ["O", 0.8175, 0.4252, 0.6844], ["O", 0.9799, 0.8854, 0.5251], ["Ti", 0.4019, 0.7953, 0.9242], ["Sc", 0.6826, 0.6212, 0.5453], ["O", 0.7474, 0.5401, 0.7787], ["O", 0.9085, 0.9623, 0.9716], ["O", 0.8407, 0.8058, 0.6643], ["Ti", 0.9783, 0.8618, 0.6719], ["O", 0.0072, 0.2698, 0.8601], ["Ti", 0.3083, 0.3702, 0.5593], ["Sc", 0.6, 0.9608, 0.8897], ["O", 0.8974, 0.1759, 0.8065], ["O", 0.9306, 0.1016, 0.5287], ["Sc", 0.8112, 0.4283, 0.9196]]}, "structure_after_r2scan": {"lattice_angstrom": [[12.219, 0.0, 0.0], [0.0, 12.219, 0.0], [0.0, 0.0, 32.373]], "sites_fractional": [["In", 0.9951, 0.0187, 0.4683], ["In", 0.2534, 0.2509, 0.475], ["In", 0.0258, 0.5115, 0.4745], ["In", 0.2111, 0.7466, 0.4709], ["In", 0.5474, 0.0204, 0.466], ["In", 0.7344, 0.2336, 0.4754], ["In", 0.4922, 0.505, 0.4829], ["In", 0.7523, 0.7242, 0.4682], ["As", 0.1328, 0.3747, 0.4259], ["As", 0.3838, 0.1232, 0.4295], ["As", 0.119, 0.8856, 0.4214], ["As", 0.3698, 0.6302, 0.4315], ["As", 0.6174, 0.3759, 0.4318], ["As", 0.8658, 0.1335, 0.4221], ["As", 0.6347, 0.8635, 0.4242], ["As", 0.8926, 0.6187, 0.4232], ["In", 0.003, 0.2545, 0.3782], ["In", 0.2568, 0.0023, 0.378], ["In", 0.0026, 0.7519, 0.3758], ["In", 0.2545, 0.5045, 0.3795], ["In", 0.5038, 0.2533, 0.3794], ["In", 0.7507, 0.9997, 0.3764], ["In", 0.4936, 0.7442, 0.3791], ["In", 0.7492, 0.4952, 0.3809], ["As", 0.125, 0.125, 0.3303], ["As", 0.375, 0.375, 0.3303], ["As", 0.125, 0.625, 0.3303], ["As", 0.375, 0.875, 0.3303], ["As", 0.625, 0.125, 0.3303], ["As", 0.875, 0.375, 0.3303], ["As", 0.625, 0.625, 0.3303], ["As", 0.875, 0.875, 0.3303], ["In", 0.0, 0.0, 0.2831], ["In", 0.25, 0.25, 0.2831], ["In", 0.0, 0.5, 0.2831], ["In", 0.25, 0.75, 0.2831], ["In", 0.5, 0.0, 0.2831], ["In", 0.75, 0.25, 0.2831], ["In", 0.5, 0.5, 0.2831], ["In", 0.75, 0.75, 0.2831], ["As", 0.125, 0.375, 0.2359], ["As", 0.375, 0.125, 0.2359], ["As", 0.125, 0.875, 0.2359], ["As", 0.375, 0.625, 0.2359], ["As", 0.625, 0.375, 0.2359], ["As", 0.875, 0.125, 0.2359], ["As", 0.625, 0.875, 0.2359], ["As", 0.875, 0.625, 0.2359], ["In", 0.0, 0.25, 0.1887], ["In", 0.25, 0.0, 0.1887], ["In", 0.0, 0.75, 0.1887], ["In", 0.25, 0.5, 0.1887], ["In", 0.5, 0.25, 0.1887], ["In", 0.75, 0.0, 0.1887], ["In", 0.5, 0.75, 0.1887], ["In", 0.75, 0.5, 0.1887], ["As", 0.125, 0.125, 0.1415], ["As", 0.375, 0.375, 0.1415], ["As", 0.125, 0.625, 0.1415], ["As", 0.375, 0.875, 0.1415], ["As", 0.625, 0.125, 0.1415], ["As", 0.875, 0.375, 0.1415], ["As", 0.625, 0.625, 0.1415], ["As", 0.875, 0.875, 0.1415], ["In", 0.0011, 0.9992, 0.0939], ["In", 0.25, 0.2504, 0.0914], ["In", 0.9966, 0.5066, 0.0945], ["In", 0.2535, 0.7423, 0.0933], ["In", 0.4995, 0.0025, 0.0915], ["In", 0.7443, 0.2544, 0.0952], ["In", 0.4902, 0.5051, 0.0933], ["In", 0.7467, 0.7559, 0.0943], ["As", 0.1188, 0.3827, 0.0474], ["As", 0.3751, 0.1235, 0.04], ["As", 0.1215, 0.8646, 0.0475], ["As", 0.3579, 0.6107, 0.0404], ["As", 0.6169, 0.3778, 0.0484], ["As", 0.8663, 0.1233, 0.0503], ["As", 0.6367, 0.8854, 0.0424], ["As", 0.8775, 0.6422, 0.047], ["In", 0.9688, 0.2701, 0.007], ["In", 0.2702, 0.9593, 0.0011], ["In", 0.9906, 0.7659, 0.9919], ["In", 0.1909, 0.512, 0.9859], ["In", 0.5226, 0.241, 0.9962], ["In", 0.7569, 0.0204, 0.9911], ["In", 0.4994, 0.749, 0.0082], ["In", 0.7617, 0.4947, 0.0093], ["O", 0.2165, 0.2445, 0.5393], ["Ti", 0.5564, 0.3994, 0.8802], ["O", 0.2516, 0.5066, 0.7569], ["O", 0.5517, 0.1418, 0.7677], ["Sc", 0.3487, 0.9305, 0.8352], ["O", 0.1821, 0.0217, 0.7033], ["Sc", 0.0407, 0.3276, 0.6292], ["O", 0.6583, 0.4003, 0.734], ["O", 0.767, 0.0051, 0.7667], ["O", 0.7472, 0.9677, 0.6853], ["O", 0.2817, 0.5026, 0.5709], ["O", 0.622, 0.736, 0.8308], ["Ti", 0.2864, 0.2021, 0.8364], ["Ti", 0.3558, 0.5088, 0.716], ["O", 0.6552, 0.3325, 0.9166], ["O", 0.4384, 0.4022, 0.7486], ["O", 0.2492, 0.5558, 0.8356], ["O", 0.0035, 0.2637, 0.5717], ["Ti", 0.2632, 0.6189, 0.8862], ["Ti", 0.7799, 0.5083, 0.722], ["O", 0.1167, 0.767, 0.6646], ["Ti", 0.1564, 0.0347, 0.7645], ["Sc", 0.8763, 0.5198, 0.8246], ["Sc", 0.3165, 0.2617, 0.6524], ["Ti", 0.0806, 0.8849, 0.5528], ["Sc", 0.7872, 0.0701, 0.5521], ["Ti", 0.9941, 0.6036, 0.9127], ["Sc", 0.6056, 0.4572, 0.7879], ["O", 0.7104, 0.8148, 0.905], ["O", 0.3727, 0.68, 0.5389], ["O", 0.607, 0.5336, 0.8735], ["Ti", 0.0273, 0.0268, 0.9467], ["Ti", 0.6915, 0.1774, 0.9146], ["Ti", 0.8708, 0.3608, 0.5573], ["O", 0.1126, 0.1386, 0.485], ["O", 0.8218, 0.3823, 0.8538], ["Ti", 0.3211, 0.359, 0.9206], ["Ti", 0.8361, 0.096, 0.6616], ["O", 0.5302, 0.7092, 0.9449], ["O", 0.3022, 0.9645, 0.772], ["Sc", 0.678, 0.6535, 0.9081], ["O", 0.9462, 0.2084, 0.6662], ["O", 0.5866, 0.3386, 0.8305], ["O", 0.5368, 0.2438, 0.6956], ["O", 0.5751, 0.8976, 0.7514], ["O", 0.156, 0.9512, 0.9515], ["O", 0.0035, 0.9782, 0.8961], ["O", 0.7817, 0.9102, 0.5696], ["Ti", 0.4175, 0.8854, 0.7447], ["O", 0.9533, 0.6601, 0.8061], ["Sc", 0.0639, 0.2745, 0.8001], ["O", 0.2432, 0.2491, 0.891], ["Sc", 0.5673, 0.4014, 0.5913], ["O", 0.3394, 0.4278, 0.6673], ["Sc", 0.0874, 0.6221, 0.692], ["O", 0.3994, 0.2594, 0.8032], ["O", 0.0622, 0.6152, 0.9676], ["O", 0.3282, 0.2126, 0.7151], ["O", 0.2574, 0.7477, 0.9234], ["O", 0.8555, 0.5891, 0.8856], ["O", 0.039, 0.1769, 0.9566], ["O", 0.3456, 0.8027, 0.7074], ["O", 0.4347, 0.3204, 0.9507], ["O", 0.7233, 0.1692, 0.855], ["O", 0.1201, 0.0262, 0.5665], ["O", 0.6625, 0.3575, 0.6383], ["Ti", 0.4808, 0.6458, 0.5791], ["O", 0.9987, 0.45, 0.9143], ["O", 0.4275, 0.7002, 0.6332], ["Ti", 0.8592, 0.2399, 0.8564], ["Sc", 0.8528, 0.8916, 0.9007], ["O", 0.9238, 0.4403, 0.5166], ["Ti", 0.2887, 0.7547, 0.6556], ["O", 0.3915, 0.8603, 0.9766], ["O", 0.4756, 0.6009, 0.7101], ["O", 0.0951, 0.4861, 0.6519], ["O", 0.2875, 0.522, 0.9272], ["O", 0.9142, 0.5986, 0.7176], ["Ti", 0.3191, 0.0073, 0.6724], ["O", 0.7006, 0.5818, 0.6833], ["O", 0.8377, 0.9185, 0.8368], ["O", 0.4238, 0.3146, 0.5926], ["O", 0.3448, 0.1086, 0.6367], ["O", 0.7408, 0.1695, 0.6985], ["Ti", 0.2362, 0.6465, 0.5525], ["O", 0.2542, 0.6043, 0.6821], ["O", 0.9079, 0.4158, 0.6097], ["O", 0.6237, 0.7788, 0.6747], ["Ti", 0.0679, 0.1324, 0.6891], ["O", 0.2105, 0.3326, 0.8141], ["Sc", 0.7739, 0.494, 0.6303], ["O", 0.3668, 0.3749, 0.5043], ["O", 0.4054, 0.6792, 0.8759], ["O", 0.7867, 0.6414, 0.5997], ["O", 0.6466, 0.5997, 0.4857], ["O", 0.0302, 0.968, 0.7774], ["O", 0.7816, 0.7723, 0.7494], ["O", 0.1523, 0.2243, 0.662], ["Ti", 0.2331, 0.5026, 0.6312], ["O", 0.8152, 0.7167, 0.5278], ["O", 0.9615, 0.7676, 0.9262], ["O", 0.7894, 0.1144, 0.6119], ["O", 0.4452, 0.0001, 0.705], ["O", 0.402, 0.4011, 0.8722], ["O", 0.3868, 0.089, 0.845], ["O", 0.1936, 0.3597, 0.9544], ["O", 0.4185, 0.8021, 0.7986], ["O", 0.1484, 0.6054, 0.504], ["Ti", 0.932, 0.7125, 0.7542], ["Ti", 0.8893, 0.0151, 0.7972], ["Ti", 0.7574, 0.8221, 0.6931], ["O", 0.9766, 0.0073, 0.6644], ["O", 0.5616, 0.1174, 0.8977], ["Ti", 0.0741, 0.1514, 0.5414], ["O", 0.2101, 0.8812, 0.8543], ["O", 0.0918, 0.6739, 0.7489], ["O", 0.7496, 0.0196, 0.9237], ["O", 0.0109, 0.4419, 0.7984], ["Sc", 0.6868, 0.87, 0.7977], ["O", 0.1972, 0.7982, 0.5353], ["O", 0.6584, 0.1583, 0.9744], ["Ti", 0.6726, 0.3031, 0.6902], ["O", 0.7327, 0.5478, 0.95], ["O", 0.8621, 0.3795, 0.9804], ["Ti", 0.4859, 0.6887, 0.8262], ["O", 0.9584, 0.8288, 0.7143], ["O", 0.5904, 0.7215, 0.5647], ["O", 0.5995, 0.9793, 0.833], ["O", 0.8489, 0.238, 0.9133], ["O", 0.2886, 0.892, 0.6366], ["Sc", 0.6267, 0.0452, 0.7263], ["O", 0.5234, 0.5147, 0.5471], ["O", 0.212, 0.3538, 0.6101], ["O", 0.4771, 0.5559, 0.8013], ["O", 0.5639, 0.5499, 0.6208], ["O", 0.1777, 0.1225, 0.8111], ["O", 0.728, 0.4426, 0.5685], ["Ti", 0.4452, 0.2451, 0.7433], ["O", 0.1048, 0.6547, 0.8802], ["Sc", 0.3434, 0.4295, 0.8055], ["O", 0.9918, 0.8203, 0.5925], ["Sc", 0.5519, 0.1452, 0.8307], ["Sc", 0.1185, 0.5675, 0.7949], ["O", 0.0754, 0.1682, 0.7439], ["O", 0.4478, 0.893, 0.8906], ["O", 0.2175, 0.6592, 0.6086], ["Sc", 0.1259, 0.8367, 0.8995], ["O", 0.7848, 0.2475, 0.536], ["O", 0.6648, 0.0879, 0.5022], ["Ti", 0.8406, 0.7819, 0.5813], ["Ti", 0.5574, 0.6466, 0.6675], ["Sc", 0.0808, 0.2971, 0.9136], ["O", 0.8241, 0.4059, 0.6878], ["O", 0.003, 0.8821, 0.5077], ["Ti", 0.4077, 0.7849, 0.9244], ["Sc", 0.6994, 0.5991, 0.5464], ["O", 0.7579, 0.5264, 0.7821], ["O", 0.9197, 0.9472, 0.9739], ["O", 0.8506, 0.7984, 0.6478], ["Ti", 0.9912, 0.8546, 0.6617], ["O", 0.0195, 0.2605, 0.8593], ["Ti", 0.3111, 0.353, 0.5587], ["Sc", 0.6055, 0.9524, 0.8918], ["O", 0.9099, 0.16, 0.8071], ["O", 0.935, 0.0888, 0.5266], ["Sc", 0.8188, 0.4179, 0.9192]]}, "definitions": "The barrier for holes is the channel's valence edge less the insulator's, and that for electrons is the insulator's conduction edge less the channel's. By our own rule, the glass's valence edge passes over one filled level for every 20 anions, which in oxides usually puts it 0.2 to 0.7 eV under the highest, and with nitrogen can put it further. Its conduction edge passes over up to as many empty levels that are spread over fewer than ten atoms.", "run_times": ["r²SCAN and HSE06 on the channel's crystal in our DFT code (8 atoms): 52 s on 16 vCPUs (AMD EPYC).", "melt, quench and vibrations of the glass with PET-MAD, 6 runs (112 atoms): 1,436 to 2,249 s each on 4 vCPUs (AMD EPYC, Intel Xeon).", "r²SCAN relaxation of the glass in our DFT code, 6 runs (112 atoms): 162 to 376 s each on 16 vCPUs (AMD EPYC, Intel Xeon).", "levels of the glass in our DFT code, once with HSE06 and twice with dielectric-dependent PBE0, 6 runs (112 atoms): 349 to 673 s each on 16 vCPUs (AMD EPYC, Intel Xeon).", "melt and quench of the insulator on the channel with PET-MAD, 10 runs (254 atoms): 807 to 1,622 s each on 16 vCPUs (AMD EPYC, Intel Xeon).", "r²SCAN relaxation of the stack in our DFT code, 10 runs (254 atoms): 302 to 685 s each on 16 vCPUs (AMD EPYC, Intel Xeon)."]}